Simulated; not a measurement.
{"formula": "Y2HfSi2", "space_group": "P4/mbm", "property": "optical response and colour of a metal", "method": {"name": "r²SCAN", "program": "dft", "known_error": "In our tests on 21 metals, its reflectance near 633 nm missed the measured one by 4 percentage points in the median, but by 19 to 28 in copper, TiN and AuAl₂, and in an earlier test by 38 in VN."}, "notes": ["The spectrum is that of independent particles, without local fields or spin–orbit coupling. The free electrons' damping isn't calculated, but taken as 0.1 eV. The transitions between bands are smeared by 0.1 eV, and their lifetimes, which would smooth peaks and dips, are left out.", "A reflectance is a flat surface's at normal incidence, and the colour is that of its mirror reflection in daylight. They and ε are means over polarisations. The film is free-standing and has that mean ε, and the sunlight is AM1.5G. The sphere is far smaller than the wavelength, and a value for a range is a mean over photon energy. The dip is the lowest clear local minimum from 390 to 750 nm, and its place is only rough.", "These are the figures of the magnetic order that is given, and can change much with that order. The plasma energy and colour can be far off if the moments are false.", "The lowest plasmon is taken as the first energy at which ε₁ rises through zero with an ε₂ under 2, or under 5 if that zero is sharp. The strongest peak of energy loss can lie far higher. Over 8 eV ε₁ often grazes zero, so the plasmon can be many eV wide, and another zero could have counted. Its energy hasn't been tested against measurement."], "caution": "The crystal's structure or ground state is in some doubt; see the notes after the results.", "structure": {"cell": {"a": 7.216, "c": 4.21}, "sites": [["Y", "4g", 0.1768, 0.6768, 0], ["Hf", "2b", 0, 0, 0.5], ["Si", "4h", 0.3774, 0.8774, 0.5]], "relaxed_in": "r²SCAN", "starting_structure": "a calculated one from the Alexandria database"}, "values": {"unscreened_plasma_energy_of_free_electrons_eV": 2.8, "least_unscreened_plasma_energy_over_polarisations_eV": 2.43, "polarisation_of_plasmon_and_onset": "across c", "lowest_plasmon_eV": 15.53, "interband_onset_eV": null, "reflectance_percent": {"450 nm": 44, "550 nm": 47, "633 nm": 43, "650 nm": 44}, "permittivity_at_633_nm": {"ε1": 5.9, "ε2": 14}, "dip_in_reflectance": {"wavelength_nm": 620, "reflectance_percent": 43}, "interband_ε2": {"0.5 eV": 31, "0.75 eV": 23, "1 eV": 21, "1.25 eV": 17, "1.5 eV": 16, "2 eV": 14, "3 eV": 12, "5 eV": 9.9}, "colour_CIELAB": {"L*": 73, "a*": -4, "b*": 2, "C*": 4}, "sunlight_absorbed_by_an_opaque_piece_percent": 53, "daylight_through_a_10_nm_film_percent": 28, "width_of_hyperbolic_range_eV": 0.0, "absorption_of_a_small_sphere_in_water_um2_per_um3": {"400 to 700 nm": 15, "700 to 1350 nm": 6.2}, "mean_interband_ε2_from_800_to_2500_nm": 21}, "ground_state": {"method": "r²SCAN", "program": "dft", "energy_above_hull_meV_per_atom": 103, "magnetic_order": "ferromagnetic"}, "notes_on_the_results": {"notes": ["The free electrons' plasma energy is 2.80 eV (3.0 across c and 2.4 along c). The plasmon is given for light polarised across c, where the crystal conducts best. That polarisation's ε₁ first rises through zero at 0.74 eV, but with an ε₂ of 25 that is too damped to count as a plasmon. The lowest zero that is sharp, or has little loss, is the plasmon at 15.53 eV.", "For light polarised across c, the ε₂ of the transitions between bands is already over 1 at 0.3 eV, the lowest energy that is looked at, so no onset is given. A clear window, in which it stays under 1 just above the plasmon, is looked for only where the plasmon lies under 5 eV.", "At 633 nm, depending on the polarisation, it reflects 44% across c and 41% along c, a contrast of 3 points.", "The absorption of a small sphere of it in water has no strong, clear peak between 0.5 and 5 eV, but rises to 44 μm² per μm³ by 5 eV. The sphere's plasmon needs ε₁ near −3.5 and a small ε₂.", "From 5.41 eV to 5.75 eV, ε₁ is negative for one polarisation and positive for another, and that is the widest of several such stretches. But to count as hyperbolic it has to be larger in size than ε₂ in both, and no such range is 0.05 eV wide. Within that stretch it comes nearest at 5.70 eV, where ε is 0.32 + 9.7i across c and −0.34 + 9.3i along c.", "The remaining notes are on the crystal's structure and ground state.", "DFT often gives a metal weak moments that the real one lacks, so this one's may not be real."]}, "run_times": {"this_property": ["r²SCAN single point with independent-particle optics (10 atoms, 384 k-points, 96-point k-mesh for the optics, 153 bands, k·p interpolation between the k-points, spin-polarised): 3.7 min on 4 vCPUs (Intel Xeon)."]}}